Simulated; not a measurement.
{"film": "amorphous In–Zn oxide (In:Zn = 5:1)", "defect": "one added H", "method": "Plane-wave PAW DFT in VASP 6.6.1, with the potentials In_d, Ga_d_GW, Zn, O and H, at 450 eV, in a periodic amorphous cell of about 72 metal atoms, made self-consistent at the one k-point (¼, ¼, ¼). Each run begins with a rough one in PBEsol, which in a charged cell gives a BRMIX warning, as it starts from neutral atoms. Every run is a single point at a structure that r²SCAN relaxed in our DFT code, in a cell that a learned potential had quenched. A defect's structure is a minimum from a search about one site. It needn't be the lowest there, nor its charge the stable one. The cell has one defect for about 100 O, and a uniform background cancels any charge. Its O are matched to the perfect film's by the least movement, which also names any vacant site, and a distance from the defect is from the nearest of that site and its H. r²SCAN and LAK are meta-GGAs, and HSE06 is a screened hybrid. A shift is a core electron's binding energy, as XPS sees it, less its element's mean in the perfect cell. An initial-state shift has no hole, and is that of the depth of r²SCAN's 1s level, for the metals too. A shift with the hole comes from the cost in total energy of taking an electron from one atom's O 1s, In 3d, Ga 2p or Zn 2p shell and out of the cell, while the valence electrons relax, without spin, and the atoms and the other core electrons are held. That cost less the 1s level's depth is set against its mean over eight O, or two atoms of that metal, drawn at random from the perfect cell, and the difference is added to the initial-state shift. A defect's cell is aligned with the perfect one on the levels of the half of the atoms that lie furthest from the defect. The atoms described are any hydroxyl's O, the nearest metal to any H on metal and, where electrons are trapped, the nearby metal or pair of metals whose spheres gain most s electrons in r²SCAN. Beside an H, those must also match the metals that hold the electrons in our DFT code. If that leaves no O or no metal, the most changed one is added, which is that within 4 Å whose 1s level the defect moves most, up or down. In, Ga and Zn count as bonded to O within 2.65, 2.35 and 2.5 Å, and to H within 2.45, 2.2 and 2.25, and H to O within 1.3.", "film's_making": "The film is modelled by 7 cubic, periodic and stoichiometric cells of 174 atoms, with no surface and no hydrogen of their own. A learned potential cooled each from a melt, at 30 K/ps from 1,900 to 700 K, at no pressure. Most compositions were cooled more slowly, but those like this one then tend to crystallise. 1 more of this film's cells was dropped for beginning to crystallise. r²SCAN relaxed the cells to zero pressure, though a cube keeps a shear stress of about 1 GPa, and aged them: it put a vacancy (neutral, and +2) or a proton at each O, or a hydride beside each metal atom, relaxed, undid that and relaxed again, and kept any form that was over 0.04 eV lower with no O–O or metal–metal bond. A wider search can still find lower ones. A sputtered or ALD film isn't made so, and its structure may differ.", "known_errors": "An initial-state shift can have the wrong sign beside a defect: in our first 450 or so defects, r²SCAN's hole added 0.4 to 1.0 eV at a hydroxyl, and took 0.3 to 1.0 eV from a metal with trapped electrons, 0.2 ± 0.1 from a hydride's metal and 0.1 ± 0.2 from an O beside a vacancy. Beside a charged defect that was alone, with no free carriers, the shifts would be roughly 0.2 eV higher for each positive charge and lower for each negative one, which can be 100% of them, and that isn't added. The few drawn atoms leave the zero of the shifts with a hole unsure by about 0.04 eV, or 8% of a shift of 0.5 eV. In five defects' cells, a cutoff of 600 eV or four k-points moved r²SCAN's shifts by at most 0.01 eV, or 2% of their mean size. Between gases, such shifts were within about 5% of those of PySCF with all electrons, though each metal had only two or three gases. No larger cell was tried, and no second code has repeated a film.", "lab_check": "Against hydroxyls' measured O 1s shifts in eight crystalline hydroxides and oxyhydroxides, r²SCAN's were 14% (0.16 eV) off on average, mostly too small, which passes our bar of 25%. LAK's and HSE06's were 12% off. In amorphous InGaZnO₄, ZnGa₂O₄ and ZnAl₂O₄, seven separations of O 1s from a metal's line, less the same in that metal's own oxide, were 92% (0.23 eV) off in r²SCAN, which misses that bar, though the sources themselves scatter by 0.1 to 0.3 eV. The shifts of metal–metal bonds in GaSe and InSe had the right sign and were 33% too small, but are too few for a test. No shift at a vacancy or a hydride was checked.", "series": "XPS shifts: added H atoms in amorphous In–Zn oxide (In:Zn = 5:1)", "cell": {"name": "cell 1, site 108", "atoms_with_no_defect": "In60 Zn12 O102", "side_Å": 13.3, "film's_density_g/cm³": 6.63}, "charge": "−1", "hydrogen_is": "a hydroxyl", "atoms_within_4_Å_of_the_defect_or_described_below,_by_their_numbers_in_this_cell,_xyz_in_Å": "H 174: 0.00 0.00 0.00; O 111: 0.35 0.01 0.95; O 126: -0.54 -0.08 -1.43; In 38: 0.06 -2.51 0.31; In 3: -2.51 0.30 -0.55; In 56: 1.97 1.39 1.00; O 114: -2.04 -1.70 0.17; In 22: 0.56 1.48 -2.20; O 95: 2.25 1.62 -0.99; In 14: 0.45 -1.77 -2.33; O 122: -2.44 0.88 1.49; In 33: -0.72 1.47 2.56; O 150: -1.47 2.40 -1.28; O 108: 0.11 2.89 1.15; O 96: -0.40 -2.10 2.38; In 20: 1.58 -1.20 2.76; In 52: -2.43 -1.20 2.19; O 78: 3.16 -0.36 1.41; O 75: 1.26 0.95 3.16; O 131: 1.47 -0.16 -3.36; O 80: 2.13 -2.81 1.35; In 50: 3.43 -1.91 -0.07", "about_this_form": ["In r²SCAN this form's highest filled level lies over the conduction edge or within 0.3 eV of it, so in a larger cell the band may take its electrons.", "Its H is bonded as at charge +1, and metals nearby trap the two further electrons. Except in Ga-rich films with no In, such forms nearly always lie over their site's form at +1 in HSE06, even with the Fermi level at the conduction edge.", "The film doesn't go back once this defect is undone, so its changes include a lasting rearrangement."], "atoms": [{"line": "O 1s of atom 111", "is": "a hydroxyl's O", "neighbours_(and_how_many_O_each_metal_has)": "In at 2.13 Å (6 O), In at 2.42 Å (5 O), In at 2.50 Å (6 O), In at 2.62 Å (5 O); H at 1.014 Å", "from_the_defect_Å": 1.01, "in_the_perfect_film": "In at 2.06 Å (6 O), Zn at 2.07 Å (5 O), In at 2.11 Å (6 O), In at 2.16 Å (6 O)", "moved_from_there_Å": 3.41, "initial-state_shift_in_r²SCAN_eV": -0.04, "of_which_the_change_from_the_perfect_film_eV": 0.06, "shift_with_the_hole_eV": {"r²SCAN": 0.44, "LAK": 0.54, "HSE06": 0.38}}, {"line": "In 3d of atom 38", "is": "a metal with a share of the trapped electrons", "neighbours": "O at 2.16, 2.18, 2.26, 2.33 and 2.62 Å; nearest metal In at 2.76 Å", "from_the_defect_Å": 2.53, "in_the_perfect_film": "O at 2.06, 2.08, 2.17, 2.20, 2.26 and 2.36 Å; nearest metal In at 2.98 Å", "moved_from_there_Å": 0.78, "s_electrons_gained_in_r²SCAN": 0.13, "initial-state_shift_in_r²SCAN_eV": 0.27, "of_which_the_change_from_the_perfect_film_eV": 0.71, "shift_with_the_hole_eV": {"r²SCAN": -0.37, "LAK": -0.4, "HSE06": -0.45}}, {"line": "In 3d of atom 14", "is": "a metal with a share of the trapped electrons", "neighbours": "O at 2.15, 2.17, 2.24, 2.24 and 2.62 Å; nearest metal In at 2.76 Å", "from_the_defect_Å": 2.96, "in_the_perfect_film": "O at 2.05, 2.11, 2.16, 2.18, 2.36 and 2.38 Å; nearest metal In at 2.98 Å", "moved_from_there_Å": 0.83, "s_electrons_gained_in_r²SCAN": 0.08, "initial-state_shift_in_r²SCAN_eV": 0.3, "of_which_the_change_from_the_perfect_film_eV": 0.28, "shift_with_the_hole_eV": {"r²SCAN": -0.25, "LAK": -0.31, "HSE06": -0.32}}], "other_atoms_within_4_Å": {"columns": "the atom (and its neighbours), its distance from the defect in Å, its initial-state shift in r²SCAN, and the change in that from the perfect film, in eV", "rows": ["O 126 (In3) 1.53 -0.50 0.15", "In 3 (6 O, was 5 O) 2.59 0.14 -0.07", "In 56 (6 O, was 5 O) 2.61 -0.31 -0.35", "O 114 (In4) 2.66 -0.47 -0.06", "In 22 (6 O) 2.71 -0.31 0.10", "O 95 (In3) 2.94 -0.42 -0.07", "O 122 (In3) 2.99 0.01 -0.02", "In 33 (5 O) 3.04 0.23 -0.29", "O 150 (In4) 3.10 0.22 -0.43", "O 108 (In4) 3.12 0.19 -0.23", "O 96 (In4) 3.19 -0.45 -0.44", "In 20 (6 O) 3.40 0.41 0.10", "In 52 (6 O) 3.48 -0.53 -0.10", "O 78 (In4) 3.48 0.09 0.04", "O 75 (In3Zn) 3.53 0.07 -0.53", "O 131 (In4) 3.67 -0.14 0.00", "O 80 (In4, was In3) 3.77 0.16 0.48", "In 50 (5 O, was 6 O) 3.93 0.07 0.53"]}, "initial-state_shifts_in_r²SCAN_of_the_cell's_101_O_other_than_a_hydroxyl's": {"mean_change_from_the_perfect_film_of_the_11_within_4_Å_eV": -0.1, "greatest_eV": {"here": 0.61, "at_the_same_sites_in_the_perfect_film": 0.69}, "number_over_+0.8_eV": {"here": 0, "at_the_same_sites_in_the_perfect_film": 0}}, "rough_addition_to_the_shifts_beside_the_defect_if_it_were_alone,_with_no_background_or_free_carriers,_as_a_point_charge_in_the_film's_calculated_static_permittivity_eV": -0.17, "mean_seconds_for_one_hole_on_16_vCPUs,_with_the_last_two_starting_from_r²SCAN's_orbitals": {"the start in PBEsol": 200, "r²SCAN": 272, "LAK": 439, "HSE06": 1987}, "run_times": ["r²SCAN ground state, with core levels and field gradients, in VASP, 2 runs (174 to 175 atoms): 728 to 740 s each on 16 vCPUs (AMD EPYC).", "single points with a core hole in r²SCAN, then LAK, then HSE06, in VASP, 3 runs (175 atoms): 2,198 to 3,268 s each on 16 vCPUs (AMD EPYC, Intel Xeon).", "LAK ground state, with core levels and field gradients, in VASP (175 atoms): 914 s on 16 vCPUs (AMD EPYC).", "HSE06 ground state, with core levels and field gradients, in VASP (175 atoms): 3,290 s on 16 vCPUs (AMD EPYC)."]}